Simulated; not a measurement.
{"formula": "BaTe2O6", "space_group": "Cmcm", "property": "point defect", "of": {"defect": "Cl on O's site", "site": ["O", "4c", 0, 0.7272, 0.25]}, "method": {"name": "DD-RSH-CAM supercell at one k-point, with the atoms held where r²SCAN left them after a search in PBEsol, and corrected for its size", "program": "VASP 6.6.1, with our DFT code for the band gap and the permittivities, and pydefect 0.10.1 for the correction", "known_error": "Seventeen donors' levels were 0.19 eV from measured ones on average, but the six deeper than 0.1 eV were 0.4 off and the worst 1.7."}, "notes": ["VASP then ran DD-RSH-CAM on three of the defect's structures and on the perfect cell, with the atoms held. Those are the states that were stable in r²SCAN or might become so, and the hybrid hasn't tested any other charge. The valence-band top is the perfect cell's highest level, moved by r²SCAN's step from its k-point to the true top, and the gap of 4.5 eV is DD-RSH-CAM's by our DFT code. These values leave out spin–orbit coupling, which hardly changes the ground state's gap. DD-RSH-CAM's share of exact exchange falls from 100% at short range to 24% at long range, which is the inverse of the crystal's electronic permittivity, and is half way between at 0.3 Å.", "Only the nearest neighbours are listed, so longer bonds may be left out.", "In our tests on nine oxides of Zn, Cd or main-group metals, DD-RSH-CAM's gap was always wider than the measured one, by 0.7 eV on average. So this gap may be too wide, and levels may lie nearer one edge or both than is given.", "The remaining notes are on the crystal's structure and ground state.", "The gap in r²SCAN is typically 20 to 30% too narrow, by our tests."], "caution": "Some of these results are doubtful; see the notes after them.", "values": {"host_band_gap_eV": 4.54, "stable_charges": [1, -1], "transition_levels": [{"charges": "+1/-1", "above_valence_band_eV": 3.45, "below_conduction_band_eV": 1.09}]}, "structure": {"cell": {"a": 5.598, "b": 12.87, "c": 7.363}, "sites": [["Ba", "4c", 0, 0.2796, 0.25], ["Te", "4a", 0, 0, 0], ["Te", "4c", 0, 0.5852, 0.25], ["O", "4c", 0, 0.7272, 0.25], ["O", "4c", 0, 0.953, 0.25], ["O", "16h", 0.2362, 0.1051, 0.0449]], "relaxed_in": "r²SCAN", "starting_structure": "a calculated one from the Materials Project"}, "ground_state": {"method": "r²SCAN", "program": "our DFT code", "energy_above_hull_meV_per_atom": 0, "magnetic_order": "none"}, "notes_on_the_results": {"notes": ["Charges from +1 to −1 were calculated, in a supercell of 72 atoms whose images lie 10.2 Å apart. There, at one mean-value k-point, away from Γ, VASP relaxed eleven defect structures with PBEsol, and then, with r²SCAN, the best at each charge that the defect held. A relaxation stops, often at its first step in the second functional, once it is predicted to gain under 4 meV more in the first or 8 meV in the second, and that gain is counted. One that runs out of steps may have up to 50 meV left. The size correction (after Kumagai and Oba) uses a static permittivity of 10 to 38 by axis. Of three sites it is on the one that is lowest at a charge of +1, by 1.22 and 2.20 eV in PBEsol. Its other charges were started only there, and on another site its levels may differ.", "As the Fermi level rises through the gap, the defect's charge goes from +1 to −1. (+1/−1) lies 3.45 eV above the valence-band top and 1.09 eV below the conduction-band bottom. It takes more than one electron at once (negative U), and there the charge 0 lies 0.49 eV higher.", "Counting from the valence-band top, the study from r²SCAN's energies, in HSE06's gap of 3.3 eV, has (+1/0) at 2.60 eV; (0/−1) unsettled at 2.66 eV. That puts (+1/0) 0.73 eV below HSE06's conduction-band bottom. That study's energy at a charge of 0 isn't plain r²SCAN's, whose self-interaction tends to spread a carrier. The trapped electron's energy is taken from its orbital, as calculated in the same structure without that carrier. Not all of that study's levels are settled.", "At a charge of +1, it has 1 Te at 2.36 Å and 5 O at 2.69 to 2.79 Å, where O had 1 Te at 1.83 Å and 4 O at 2.63 Å, and lies 0.3 Å off the site. At a charge of −1, it has 1 Te at 2.41 Å and 5 O at 2.68 to 2.89 Å, where O had 1 Te at 1.83 Å and 4 O at 2.63 Å, and lies 0.4 Å off the site.", "At a charge of −1, DD-RSH-CAM leaves a force of 0.7 eV/Å, net of any in the perfect cell, on an atom, so that state might gain up to some tenths of an eV by relaxing. With self-interaction taken out, the study in r²SCAN traps an electron 0.73 eV from the conduction-band bottom, at a charge of 0. Methods can differ by half an eV or more on such a carrier, even on one structure."]}, "run_times": {"this_property": ["Our DFT code, r²SCAN DFPT permittivity and Born charges with their ground state (18 atoms, 72 k-points, further k-points of its own for the field's response): 17 s on 16 vCPUs (AMD EPYC).", "Our DFT code, RPA@r²SCAN dielectric matrix at one q-point with its ground state (18 atoms, 4 k-points, 1,106 empty bands, 150 eV screening cutoff): 33 s on 16 vCPUs (AMD EPYC).", "Our DFT code, DD-RSH-CAM single point (18 atoms, 45 k-points): 64 s on 16 vCPUs (AMD EPYC).", "Our DFT code, DD-RSH-CAM's screened stand-in single point with band energies (18 atoms, 45 k-points, bands at 2 k-points): 2.4 min on 16 vCPUs (AMD EPYC).", "Our DFT code, r²SCAN single point (18 atoms, 45 k-points): 13 s on 4 vCPUs (AMD EPYC).", "Our DFT code, HSE06 single point with band energies (18 atoms, 45 k-points, bands at 2 k-points): 80 s on 16 vCPUs (AMD EPYC).", "Our DFT code, r²SCAN single point with band energies (18 atoms, 96 k-points, bands at 4 k-points): 17 s on 4 vCPUs (AMD EPYC).", "Our DFT code, r²SCAN DFPT Γ-point phonons, permittivity and Born charges with their ground state (18 atoms, 72 k-points, further k-points of its own for the field's response): 59 s on 16 vCPUs (AMD EPYC).", "pydefect, finite-size charge corrections, 20 runs: 2 to 3 s each on 4 vCPUs, summing to 51 s.", "Its runs, timed or not, include those on the perfect crystal, and the semilocal search for the defect's structures."]}}